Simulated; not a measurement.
{"formula": "Sr2Mg2As3", "space_group": "C2/m", "property": "Bader charges", "method": {"name": "r²SCAN+rVV10, with Bader's analysis of the density", "program": "our DFT code", "known_error": "In our tests on over 100 crystals, our DFT code's and VASP's mean charges of an element differed by 0.01 e in the median, and by about 0.3 e at most, in perchlorates, where our DFT code's match a calculation with all the electrons."}, "notes": ["Sites are numbered by element in the order of the structure's list, and are given only where an element's atoms differ by 0.05 e or more.", "A Bader charge is not an oxidation state: in a salt it's usually smaller, and in an alloy it also counts how the atoms share the space.", "Our own script averages the atoms' charges, and gives any maximum of the density on a bond between two like atoms of a non-metal or metalloid to those atoms."], "caution": "The crystal's structure or ground state is in some doubt; see the notes after the results.", "structure": {"cell": {"a": 16.411, "b": 4.413, "c": 12.309, "beta": 126.12}, "sites": [["Sr", "4i", 0.1134, 0, 0.4629], ["Sr", "4i", 0.2304, 0, 0.8311], ["Mg", "4i", 0.0878, 0, 0.156], ["Mg", "4i", 0.4595, 0, 0.1829], ["As", "4i", 0.1172, 0, 0.9654], ["As", "4i", 0.3463, 0, 0.6953], ["As", "4i", 0.4256, 0, 0.3782]], "relaxed_in": "r²SCAN+rVV10", "starting_structure": "a calculated one, made by putting other elements into a structure from the Materials Project or the Crystallography Open Database and relaxing it with the learned potential PET-OMat"}, "values": {"mean_charges_e": {"Sr": 1.43, "Mg": 1.58, "As": -2.0}, "charges_of_unlike_sites_e": {"As1": -2.3, "As2": -2.24, "As3": -1.46}, "mean_basin_volumes_Å3": {"Sr": 19.9, "Mg": 7.0, "As": 42.1}}, "ground_state": {"method": "r²SCAN+rVV10", "program": "our DFT code", "energy_above_hull_meV_per_atom": 26, "magnetic_order": "none"}, "notes_on_the_results": {"notes": ["The remaining notes are on the crystal's structure and ground state.", "At its size, the gap in r²SCAN+rVV10 is typically 20 to 40% too narrow, by our tests, and can be under half the real one."]}, "run_times": {"this_property": ["Our DFT code, r²SCAN+rVV10 single point with Bader charges (14 atoms, 120 k-points): 13 s on 16 vCPUs (AMD EPYC)."]}}